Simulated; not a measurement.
{"material": "P4₂/nmc HfO₂(100), distorted by relaxation, on P4/mmm TiAl(101)", "what": "A dielectric film's permittivity, and the inverse capacitance of its ideal interface, calculated in r²SCAN+rVV10", "check_against_measurements": "The interface capacitance from this method failed its check against measurements, so it is only an ideal, abrupt interface's and shouldn't be taken for a real device's. On six measured capacitors it did worse than guessing, being about 60 m²/F too low for two of amorphous Al₂O₃, for which sapphire stood in, and from 7 too low to 9 too high for the others. The permittivities were far better than guessing, but also missed the bars that were set beforehand: the static one through a few crystals with soft modes, and the electronic one narrowly.", "cell": {"method": "Both lattices are from r²SCAN+rVV10 in VASP, and the electrode is strained to fit the film. This is the pair's smallest fit, whose faces needn't be those that would grow. The learned potential PET-MAD, with D3's dispersion, relaxed 32 placings and chose the endings and how the two lie. r²SCAN+rVV10 in our DFT code then relaxed the stack to 0.01 eV/Å, within any symmetry that it nearly had, and with the electrode's last 3 Å held where that potential left it. The DFT runs have no spin. It wasn't searched for unstable modes, and nothing tests whether the two would react.", "film": {"bulk_lattice_lengths_A": [3.564, 3.564, 5.152], "atoms": 117, "thickness_between_outer_atoms_A": 22.9, "plane_at_the_interface_before_relaxing": "3 Hf and 6 O"}, "electrode": {"bulk_lattice_lengths_A": [2.806, 2.806, 4.061], "atoms": 40, "thickness_between_outer_atoms_A": 9.8, "plane_at_the_interface_before_relaxing": "4 Ti and 4 Al", "strain_in_the_plane": "+4.4% and −4.7%"}, "shortest_distance_across": "1.93 Å, from the electrode's Ti to the film's O"}, "warnings": ["Some of these results are doubtful; see the notes after them."], "definitions": "The permittivity is along the film's normal. For a film of thickness t, 1/C per area is t/(ε ε₀) plus this one interface's inverse capacitance, and a capacitor's other interface adds its own. t counts from where the film would begin if all its atoms had the density of its middle, and each Å by which that plane is moved into the film adds 11.29/ε m²/F. A negative value only means that the film acts thinner than t. The added oxide thickness is the same quantity in Å of SiO₂. The electrode's imperfect screening is included. A small part of that, the Fermi level's rise within its bands, was worked out from its levels outside the program. Here t counts from 1.35 Å above the electrode's highest atom. Our DFT code's own output counts t from the input's dielectric_boundary, midway between the two sides, and lacks that small part, so it prints another value.", "with_relaxed_ions": {"method": "r²SCAN+rVV10, on 5×3 k-points with 0.15 eV of Gaussian smearing. A charged sheet over the film draws in 3×10¹² holes per cm², and the values come from a straight line through the potential's change in the film. The ions relax in its field, at 0 K, with the film free along its normal and in shear but clamped in its plane. Constant forces cancel those that the first relaxation left. Electrons were tried first, with frozen ions, and gave no value.", "program": "Our DFT code (PAW, 500 eV)", "known_error": "The permittivity was a median of 4% from measurements at room temperature, on 39 crystals, but four of the five measured above 30 came out 18 to 110% too high. The inverse capacitance failed its check, and in trials on about 40 stacks a thicker film, a tighter relaxation or an electrode's finer k-mesh moved it by up to 0.8 m²/F, but for one that then fell into another structure.", "warnings": ["Some of these results are doubtful; see the notes after them."], "why_null": "The film is too thin or uneven for one permittivity, which varies by 99% in its middle. The inverse capacitance's own estimated error is 1.4 m²/F.", "errors_from_the_lines_bend_and_any_leak_alone": {"permittivity": 90.0, "inverse_capacitance_m2_per_F": 1.0}, "static_permittivity": null, "inverse_interface_capacitance_m2_per_F": null, "added_oxide_thickness_A": null, "notes_on_the_results": {"warnings": ["The gate stack's results may be inaccurate because the permittivity varies by 99.0% near the middle of the film. Use a thicker film of one material.", "So high a permittivity rests on a soft mode, and is very sensitive to the lattice and the temperature."]}}, "with_frozen_ions": {"method": "r²SCAN+rVV10, on 5×3 k-points with 0.15 eV of Gaussian smearing. A charged sheet over the film draws in 3×10¹² holes per cm², and the values come from a straight line through the potential's change in the film. The ions are frozen. Electrons were tried first, with frozen ions, and gave no value.", "program": "Our DFT code (PAW, 500 eV)", "known_error": "The permittivity was 5% too high on average, against 36 measured crystals. This inverse capacitance wasn't compared with measurements. A k-mesh twice as fine moved it by up to 0.3 m²/F on ten electrodes. VASP repeated it within 0.5 on five of the six stacks that had a value in both codes.", "errors_from_the_lines_bend_and_any_leak_alone": {"permittivity": 0.04, "inverse_capacitance_m2_per_F": 0.2}, "electronic_permittivity": 4.89, "inverse_interface_capacitance_m2_per_F": 0.2, "added_oxide_thickness_A": 0.1}, "bulk_crystal": {"method": "The dielectric response of the film's bulk crystal in r²SCAN+rVV10, along the film's normal, at 0 K and in a fixed cell", "program": "our DFT code", "known_error": "Against measurements, the electronic value was 5% too high on average (41 crystals). The static one was a median of 5% off (43), but up to 60% too high where a mode is soft, and over three times too high in rutile.", "warnings": ["Some of these results are doubtful; see the notes after them."], "pressure_at_this_lattice_GPa": 1.3, "static_permittivity": 89.9, "electronic_permittivity": 4.92, "notes_on_the_results": {"warnings": ["The static dielectric tensor may be off by 0.2% because a polar mode is soft. Rerun with .accuracy('high') and without any SCF tolerance, then compare the two tensors."]}}, "structure": {"about": "As relaxed above. The first 117 atoms are the film's.", "cell_in_the_plane_A": [[0.0, 5.152], [-10.693, 0.0]], "symbols": "Hf O O Hf O O Hf O O Hf O O Hf O O Hf O O Hf O O Hf O O Hf O O Hf O O Hf O O Hf O O Hf O O Hf O O Hf O O Hf O O Hf O O Hf O O Hf O O Hf O O Hf O O Hf O O Hf O O Hf O O Hf O O Hf O O Hf O O Hf O O Hf O O Hf O O Hf O O Hf O O Hf O O Hf O O Hf O O Hf O O Hf O O Hf O O Hf O O Ti Al Ti Al Ti Al Ti Al Ti Al Ti Al Ti Al Ti Al Ti Al Ti Al Ti Al Ti Al Ti Al Ti Al Ti Al Ti Al Ti Al Ti Al Ti Al Ti Al", "positions_A": "-6.89 1.57 39.33; -5.11 0.43 39.70; -5.11 2.85 39.63; -5.11 4.21 38.13; -6.89 0.18 37.87; -6.89 2.83 37.76; -6.89 2.28 35.74; -5.11 1.27 35.86; -5.11 3.80 36.02; -5.11 -0.21 34.29; -6.89 0.85 34.11; -6.89 3.47 34.13; -6.88 2.58 32.23; -5.10 1.58 32.28; -5.11 4.14 32.36; -5.11 0.05 30.59; -6.88 1.10 30.53; -6.90 3.69 30.53; -6.88 2.68 28.70; -5.10 1.67 28.72; -5.13 4.25 28.76; -5.13 0.13 26.94; -6.92 1.17 26.99; -6.88 3.74 26.94; -6.88 2.74 25.12; -5.12 1.70 25.27; -5.17 4.27 25.12; -5.06 -0.06 23.24; -6.76 1.09 23.30; -6.98 3.69 23.26; -6.71 2.42 21.57; -4.91 1.33 21.43; -5.10 3.92 21.56; -5.11 4.89 19.59; -6.93 0.96 19.91; -6.99 3.60 19.86; -6.93 2.24 18.23; -5.34 0.86 17.78; -5.12 3.37 18.25; -3.33 1.57 39.33; -1.55 0.43 39.70; -1.55 2.85 39.63; -1.55 4.21 38.13; -3.33 0.18 37.87; -3.33 2.83 37.77; -3.33 2.28 35.74; -1.54 1.27 35.86; -1.55 3.80 36.02; -1.54 -0.21 34.30; -3.32 0.85 34.11; -3.33 3.47 34.13; -3.33 2.58 32.23; -1.55 1.58 32.27; -1.55 4.14 32.36; -1.54 0.06 30.61; -3.32 1.10 30.51; -3.33 3.69 30.53; -3.33 2.68 28.72; -1.53 1.67 28.70; -1.56 4.24 28.76; -1.53 0.13 26.99; -3.31 1.15 26.96; -3.38 3.74 26.97; -3.33 2.66 25.24; -1.53 1.66 25.19; -1.59 4.23 25.21; -1.51 0.08 23.44; -3.32 1.07 23.42; -3.35 3.64 23.41; -3.25 2.53 21.70; -1.50 1.46 21.45; -1.55 4.06 21.70; -1.56 4.77 19.78; -3.20 0.79 19.28; -3.28 3.46 19.89; -3.35 2.34 17.96; -1.60 1.32 16.84; -1.65 3.55 18.07; 0.24 1.57 39.33; -8.67 0.43 39.70; -8.67 2.85 39.63; -8.67 4.21 38.13; -10.46 0.18 37.87; 0.24 2.83 37.77; -10.45 2.27 35.74; -8.67 1.27 35.86; -8.68 3.79 36.02; -8.67 -0.21 34.29; 0.24 0.86 34.11; 0.23 3.47 34.13; 0.24 2.58 32.23; -8.67 1.59 32.26; -8.68 4.15 32.36; -8.66 0.07 30.59; 0.23 1.10 30.53; 0.24 3.69 30.53; 0.26 2.68 28.73; -8.67 1.66 28.78; -8.66 4.23 28.75; -8.65 0.09 26.96; 0.28 1.16 26.94; 0.25 3.74 26.96; 0.27 2.67 25.21; -8.63 1.67 25.09; -8.63 4.26 25.16; -8.65 0.14 23.29; 0.20 1.19 23.41; 0.23 3.78 23.48; -10.44 2.70 21.75; -8.65 1.81 21.78; -9.05 4.43 21.49; -8.77 4.75 19.45; 0.10 0.74 19.17; 0.12 3.39 19.81; 0.01 2.34 17.91; -8.24 0.67 17.71; -8.79 3.20 18.15; -2.89 1.96 6.12; -4.23 4.51 6.00; -2.89 0.36 8.40; -4.23 2.94 8.38; -2.89 3.91 10.66; -4.24 1.32 10.70; -2.89 2.34 12.93; -4.23 4.86 13.06; -2.85 0.77 15.28; -4.20 3.28 15.27; -5.56 1.96 6.12; -6.90 4.51 6.00; -5.56 0.36 8.40; -6.90 2.94 8.38; -5.56 3.90 10.76; -6.90 1.31 10.73; -5.56 2.19 13.07; -6.89 4.80 13.20; -5.47 0.75 15.80; -6.89 3.17 15.36; -8.24 1.96 6.12; -9.57 4.51 6.00; -8.24 0.36 8.40; -9.57 2.94 8.38; -8.24 3.90 10.76; -9.56 1.32 10.70; -8.23 2.19 13.07; -9.56 4.85 13.07; -8.27 0.70 15.78; -9.60 3.25 15.28; -0.22 1.96 6.12; -1.56 4.51 6.00; -0.22 0.36 8.40; -1.55 2.94 8.38; -0.21 3.91 10.65; -1.55 1.34 10.66; -0.21 2.34 12.93; -1.55 4.93 12.94; -0.25 0.76 15.26; -1.55 3.42 15.11"}, "notes_on_the_results": {"warnings": ["In the film's middle, bonds have changed by 0.06 Å rms and the spacing by +0.6%. So it is no longer quite the named crystal."]}, "run_times": ["structure search with the learned potential PET-MAD and D3 (157 atoms): 428 s on 16 vCPUs (AMD EPYC).", "r²SCAN+rVV10 relaxation of the stack in our DFT code (157 atoms): 2,288 s on 32 vCPUs (Intel Xeon).", "r²SCAN+rVV10 gating of the stack with frozen ions in our DFT code, 2 runs (157 atoms): 795 to 1,436 s each on 32 vCPUs (AMD EPYC, Intel Xeon).", "r²SCAN+rVV10 gating of the stack with relaxed ions in our DFT code (157 atoms): 7,707 s on 60 vCPUs (Intel Xeon).", "r²SCAN+rVV10 dielectric response of the bulk crystal in our DFT code (6 atoms): 34 s on 16 vCPUs (AMD EPYC)."]}